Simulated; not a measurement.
{"formula": "Sc5IrGa2", "space_group": "I4/mcm", "property": "orbital make-up of the electronic states", "method": {"name": "r²SCAN, with Löwdin's projections of the states", "program": "our DFT code", "known_error": "In our tests on 61 crystals, our DFT code and VASP agreed within 0.05 eV on a centre and 1 point on a share nine times in ten, but another choice of orbitals often changes a share by 10 to 60% of itself, and typically moves a centre by 0.1 eV, or by 0.3 for an early metal's d and 0.7 for a metal's p."}, "notes": ["Our DFT code projects the states on free atoms' orbitals, made orthogonal by Löwdin's method, and our own script averages over energy, so counts and shares are approximate.", "A shell's centre is the mean energy of the middle 80% of its filled states, over all its element's atoms, and its marks are the means around their 10% and 90% points. Its count includes its share of the bonds, so a formally empty shell has one too.", "Energies are from the Fermi level, and states are counted down to −12 eV, or −17 for Sc 3d, Ga 4s and Ga 4p. A shell may have gaps between its marks, so its centre is a mean and needn't be a level. Weight in a distant band can pull a mark far out, and the centre too.", "Densities of states are of both spins, and are converged to about 5%, except beside narrow peaks and in dips. Those at the Fermi level are averaged over about 0.1 eV, so beside a steep edge they take in its tail.", "The rest of the states lies in shells that aren't named, such as most elements' outer s, or in no orbital, as between the atoms. Most metals' empty p shells aren't projected on, so their neighbours' counts and shares take in part of that weight.", "The d shell of Sc is wide enough to take in part of the neighbours' states, so its weight in the filled states and at the Fermi level can be too high.", "These states are calculated without spin–orbit coupling, which would split Ir 5d."], "values": {"filled_shells": {"Sc 3d": {"electrons_per_atom": 1.7, "centre_eV": -1.55, "lower_mark_eV": -4.0, "upper_mark_eV": -0.2}, "Ir 5d": {"electrons_per_atom": 8.1, "centre_eV": -2.61, "lower_mark_eV": -3.1, "upper_mark_eV": -1.8}, "Ga 4s": {"electrons_per_atom": 1.2, "centre_eV": -6.49, "lower_mark_eV": -8.3, "upper_mark_eV": -3.2}, "Ga 4p": {"electrons_per_atom": 2.8, "centre_eV": -2.01, "lower_mark_eV": -5.3, "upper_mark_eV": -0.4}}, "states_at_the_fermi_level_per_eV_per_atom": 0.67, "mean_states_per_eV_per_atom_in_ranges_from_the_fermi_level": {"−1.5 to 0 eV": 0.77, "−0.3 to 0 eV": 0.89, "0 to 0.3 eV": 0.82, "0 to 1.5 eV": 0.96}, "shares_at_the_fermi_level_percent": {"Sc 3d": 70, "Ga 4p": 10, "Ir 5d": 5, "the rest": 15}, "states_at_the_fermi_level_per_eV_per_atom_of_its_element": {"Sc 3d": 0.75, "Ir 5d": 0.27, "Ga 4s": 0.007, "Ga 4p": 0.27}}, "structure": {"cell": {"a": 6.914, "c": 13.486}, "sites": [["Sc", "4c", 0, 0, 0], ["Sc", "16l", 0.1763, 0.6763, 0.1495], ["Ir", "4a", 0, 0, 0.25], ["Ga", "8h", 0.3757, 0.8757, 0]], "relaxed_in": "r²SCAN", "starting_structure": "a calculated one from the Alexandria database"}, "ground_state": {"method": "r²SCAN", "program": "our DFT code", "energy_above_hull_meV_per_atom": 78, "magnetic_order": "none"}, "notes_on_the_results": {"notes": ["Within 1.5 eV of the Fermi level the density of states, per eV and atom and averaged over about 0.1 eV, is highest (1.32) at +0.60 eV. Within 1.5 eV of the Fermi level it is lowest (0.34) at the lower end of that range."]}, "run_times": {"this_property": ["Our DFT code, r²SCAN single point with density of states (16 atoms, 6×6×6 k-mesh, 11×11×11 k-mesh for the density of states): 34 s on 16 vCPUs (AMD EPYC)."]}}